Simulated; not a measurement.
{"formula": "Mn2P3", "space_group": "C2/m", "property": "altermagnetism and spin splitting", "method": {"name": "r²SCAN", "program": "dft", "known_error": "Its classing of a given order agreed with a second analysis for all 137 antiferromagnets in our tests, so it is as sure as the calculated order and structure."}, "notes": ["These values belong to the calculated collinear order, which may well not be the real one, and another order would have others.", "The remaining notes are on the crystal's structure and ground state.", "r²SCAN can give a metal moments that are too large, or that the real one lacks, and can choose the wrong order."], "structure": {"cell": {"a": 11.453, "b": 3.336, "c": 8.407, "beta": 122.47}, "sites": [["Mn", "4i", 0.1399, 0, 0.3583], ["Mn", "4i", 0.2462, 0, 0.1331], ["P", "4i", 0.0992, 0, 0.8197], ["P", "4i", 0.3813, 0, 0.4642], ["P", "4i", 0.396, 0, 0.8681]], "relaxed_in": "r²SCAN", "starting_structure": "a calculated one from the Alexandria database"}, "values": {"is_altermagnet": false, "largest_spin_moment_within_a_sphere_μB": 2.33}, "ground_state": {"method": "r²SCAN", "program": "dft", "energy_above_hull_meV_per_atom": 66, "magnetic_order": "antiferromagnetic"}, "notes_on_the_results": {"notes": ["In the calculated order, spins are parallel out to 2.75 Å, and opposed in all of the Mn2–Mn2 pairs at 2.83 Å and in all of the Mn1–Mn1 pairs at 2.89 Å. An element's sites are numbered as they come in the structure. The real crystal's pattern can be another.", "It isn't an altermagnet, since an inversion takes one spin's atoms to the other's, which makes the two spins' bands the same at every k-point. None of the orders that were searched is one."]}}